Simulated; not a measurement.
{"formula": "Zr3Ni2PdAl3", "space_group": "P-62m", "property": "orbital make-up of the electronic states", "method": {"name": "r²SCAN, with Löwdin's projections of the states", "program": "our DFT code", "known_error": "In our tests on 61 crystals, our DFT code and VASP agreed within 0.05 eV on a centre and 1 point on a share nine times in ten, but another choice of orbitals often changes a share by 10 to 60% of itself, and typically moves a centre by 0.1 eV, or by 0.3 for an early metal's d and 0.7 for a metal's p."}, "notes": ["Our DFT code projects the states on free atoms' orbitals, made orthogonal by Löwdin's method, and our own script averages over energy, so counts and shares are approximate.", "A shell's centre is the mean energy of the middle 80% of its filled states, over all its element's atoms, and its marks are the means around their 10% and 90% points. Its count includes its share of the bonds, so a formally empty shell has one too.", "Energies are from the Fermi level, and states are counted down to −12 eV, or −17 for Zr 4d and Al 3p. A shell may have gaps between its marks, so its centre is a mean and needn't be a level. Weight in a distant band can pull a mark far out, and the centre too.", "Densities of states are of both spins, and are converged to about 5%, except beside narrow peaks and in dips. Those at the Fermi level are averaged over about 0.1 eV, so beside a steep edge they take in its tail.", "The rest of the states lies in shells that aren't named, such as most elements' outer s, or in no orbital, as between the atoms. Most metals' empty p shells aren't projected on, so their neighbours' counts and shares take in part of that weight."], "structure": {"cell": {"a": 6.969, "c": 3.534}, "sites": [["Zr", "3f", 0.4134, 0, 0], ["Ni", "2d", "1/3", "2/3", 0.5], ["Pd", "1a", 0, 0, 0], ["Al", "3g", 0.7393, 0, 0.5]], "relaxed_in": "r²SCAN", "starting_structure": "a calculated one from the Open Quantum Materials Database"}, "values": {"filled_shells": {"Zr 4d": {"electrons_per_atom": 3.1, "centre_eV": -2.31, "lower_mark_eV": -5.1, "upper_mark_eV": -0.4}, "Ni 3d": {"electrons_per_atom": 8.8, "centre_eV": -2.36, "lower_mark_eV": -3.2, "upper_mark_eV": -1.3}, "Pd 4d": {"electrons_per_atom": 9.3, "centre_eV": -4.43, "lower_mark_eV": -5.8, "upper_mark_eV": -2.7}, "Al 3p": {"electrons_per_atom": 2.4, "centre_eV": -2.87, "lower_mark_eV": -6.0, "upper_mark_eV": -0.6}}, "states_at_the_fermi_level_per_eV_per_atom": 0.41, "mean_states_per_eV_per_atom_in_ranges_from_the_fermi_level": {"−1.5 to 0 eV": 0.67, "−0.3 to 0 eV": 0.52, "0 to 0.3 eV": 0.38, "0 to 1.5 eV": 0.69}, "shares_at_the_fermi_level_percent": {"Zr 4d": 50, "Ni 3d": 20, "Al 3p": 16, "Pd 4d": 2, "the rest": 13}, "states_at_the_fermi_level_per_eV_per_atom_of_its_element": {"Zr 4d": 0.62, "Ni 3d": 0.36, "Pd 4d": 0.084, "Al 3p": 0.2}}, "ground_state": {"method": "r²SCAN", "program": "our DFT code", "energy_above_hull_meV_per_atom": 15, "magnetic_order": "none"}, "notes_on_the_results": {"notes": ["Within 1.5 eV of the Fermi level the density of states, per eV and atom and averaged over about 0.1 eV, is highest (0.99) at +0.95 eV. Within 1.5 eV of the Fermi level it is lowest (0.36) at +0.10 eV."]}, "run_times": {"this_property": ["Our DFT code, r²SCAN single point with density of states (9 atoms, 360 k-points, 2,299-point k-mesh for the density of states): 16 s on 16 vCPUs (AMD EPYC)."]}}